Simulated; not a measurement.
{"formula": "CaLa6Te8", "space_group": "Fm-3m", "property": "optical response and colour of a metal", "method": {"name": "r²SCAN+rVV10", "program": "dft", "known_error": "In our tests on 21 metals, its reflectance near 633 nm missed the measured one by 4 percentage points in the median, but by 19 to 28 in copper, TiN and AuAl₂, and in an earlier test by 38 in VN."}, "notes": ["The spectrum is that of independent particles, without local fields or spin–orbit coupling. The free electrons' damping isn't calculated, but taken as 0.1 eV. The transitions between bands are smeared by 0.1 eV, and their lifetimes, which would smooth peaks and dips, are left out.", "A reflectance is a flat surface's at normal incidence, and the colour is that of its mirror reflection in daylight. They and ε are means over polarisations. The film is free-standing and has that mean ε, and the sunlight is AM1.5G. The sphere is far smaller than the wavelength, and a value for a range is a mean over photon energy.", "r²SCAN+rVV10 misplaces the f levels of La, so the transitions from or to them are unreliable.", "The lowest plasmon is taken as the first energy at which ε₁ rises through zero with an ε₂ under 2, or under 5 if that zero is sharp. The strongest peak of energy loss can lie far higher. Over 8 eV ε₁ often grazes zero, so the plasmon can be many eV wide, and another zero could have counted. Its energy hasn't been tested against measurement."], "structure": {"cell": {"a": 12.878}, "sites": [["Ca", "4a", 0, 0, 0], ["La", "24d", 0, 0.25, 0.25], ["Te", "8c", 0.25, 0.25, 0.25], ["Te", "24e", 0.2492, 0, 0]], "relaxed_in": "r²SCAN+rVV10", "starting_structure": "a calculated one from the Alexandria database"}, "values": {"unscreened_plasma_energy_of_free_electrons_eV": 3.54, "lowest_plasmon_eV": 10.51, "interband_onset_eV": null, "reflectance_percent": {"450 nm": 26, "550 nm": 15, "633 nm": 15, "650 nm": 16}, "permittivity_at_633_nm": {"ε1": 3.5, "ε2": 2.6}, "interband_ε2": {"0.5 eV": 0.73, "0.75 eV": 0.92, "1 eV": 3.9, "1.25 eV": 2.2, "1.5 eV": 1.9, "2 eV": 2.2, "3 eV": 4.7, "5 eV": 9.6}, "colour_CIELAB": {"L*": 47, "a*": 5, "b*": -18, "C*": 18}, "sunlight_absorbed_by_an_opaque_piece_percent": 68, "daylight_through_a_10_nm_film_percent": 81, "absorption_of_a_small_sphere_in_water_um2_per_um3": {"400 to 700 nm": 6.3, "700 to 1350 nm": 19}, "mean_interband_ε2_from_800_to_2500_nm": 2.0}, "ground_state": {"method": "r²SCAN+rVV10", "program": "dft", "energy_above_hull_meV_per_atom": 11, "magnetic_order": "none"}, "notes_on_the_results": {"notes": ["The mean ε₁ first rises through zero at 1.35 eV, but with an ε₂ of 2.5 that is too damped to count as a plasmon. With such a loss a zero counts only if its width is under a fifth of its energy, and this one's width is 0.39 eV. The lowest zero that is sharp, or has little loss, is the plasmon at 10.51 eV.", "Up to 8 eV, the mean ε₂ of the transitions between bands has local peaks of 4.1 at 1.0 eV, 2.6 at 1.9 eV, 9.8 at 4.9 eV and 8.1 at 6.6 eV. It is already over 1 at 0.3 eV, the lowest energy that is looked at, so no onset is given. But it falls under 1 higher up. Counting only energies below 5 eV, it stays there longest from 0.43 eV, and that stretch ends at 0.76 eV. A clear window, in which it stays under 1 just above the plasmon, is looked for only where the plasmon lies under 5 eV.", "Between 0.5 and 5 eV, a small sphere of it in water absorbs with its most prominent peak at 1.20 eV, where its cross-section for each volume is 36 μm² per μm³ and ε is −2.5 + 3.2i. By 5 eV that cross-section has risen further, to 44. The sphere's plasmon needs ε₁ near −3.5 and a small ε₂."]}, "run_times": {"this_property": ["r²SCAN+rVV10 single point with independent-particle optics (15 atoms, 5×5×5 k-mesh, 321 bands, k·p interpolation between the k-points): 2.7 min on 4 vCPUs (AMD EPYC)."]}}